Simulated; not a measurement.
{"formula": "Sr5Zn4Al", "space_group": "P4/mmm", "property": "relaxed structure and formation energy", "method": {"name": "r²SCAN", "program": "dft", "known_error": "On alloys and other crystals with few anions or none in our tests, it missed measured formation enthalpies by 0.05 eV per atom and volumes by 1.5% on average. Its competing phases and elements may have used any of our builds. Put on one zero, their energies agreed within 0.13 meV per atom in nine of ten, but about one magnetic run in fifty ended in another state."}, "notes": ["A learned potential took the relaxation's first steps, and DFT finished it. No distortion of lower symmetry was looked for, except any that an order of spins or orbitals brings, so the crystal may be unstable against one.", "The hull is built from a list of measured and predicted phases of these elements, in the same method. Most of those were relaxed by a learned potential and then loosely by DFT, which in a few left the potential's cell as it was.", "The states at the Fermi level are averaged over about 0.1 eV.", "A label such as Sr1 counts that element's sites, in the structure's order.", "The formation energy is relative to fcc Sr (ferromagnetic in r²SCAN, unlike the real metal; the moments lower that metal by about 8 meV per Sr atom), hcp Zn and fcc Al.", "Our list of phases has no other structure of this formula, so none was compared."], "structure": {"cell": {"a": 3.889, "c": 19.6}, "sites": [["Sr", "1a", 0, 0, 0], ["Sr", "2g", 0, 0, 0.1988], ["Sr", "2g", 0, 0, 0.3966], ["Zn", "2h", 0.5, 0.5, 0.0982], ["Zn", "2h", 0.5, 0.5, 0.2987], ["Al", "1d", 0.5, 0.5, 0.5]], "relaxed_in": "r²SCAN", "before_relaxation": {"source": "a calculated one from the Alexandria database", "space_group": "P4/mmm", "cell": {"a": 3.92, "c": 19.577}, "sites": [["Sr", "1a", 0, 0, 0], ["Sr", "2g", 0, 0, 0.2002], ["Sr", "2g", 0, 0, 0.3996], ["Zn", "2h", 0.5, 0.5, 0.0995], ["Zn", "2h", 0.5, 0.5, 0.3012], ["Al", "1d", 0.5, 0.5, 0.5]]}}, "values": {"formation_energy_eV_per_atom": -0.151, "energy_above_hull_meV_per_atom": 61, "cohesive_energy_eV_per_atom": 2.0, "band_gap_eV": 0.0, "states_at_fermi_level_per_eV_per_atom": 0.65, "unenhanced_sommerfeld_coefficient_mJ_per_K2_per_mol_of_atoms": 1.52, "density_g_per_cm3": 4.07, "volume_Å3_per_atom": 29.64, "magnetic_order": "none", "dimensions_of_bonding": 3, "is_polar": false, "nearest_neighbours_Å": {"Sr–Zn": 3.35, "Sr–Al": 3.42}, "neighbours": {"Sr1": "8 Zn at 3.36 Å and 6 Sr (4 at 3.89 and 2 at 3.90 Å)", "Sr2": "8 Zn at 3.38 Å and 6 Sr (1 at 3.88, 4 at 3.89 and 1 at 3.90 Å)", "Sr3": "4 Zn at 3.35 Å, 4 Al at 3.42 Å and 5 Sr (1 at 3.88 and 4 at 3.89 Å)", "Zn1": "8 Sr (4 at 3.36 and 4 at 3.38 Å)", "Zn2": "8 Sr (4 at 3.35 and 4 at 3.38 Å) [cube]", "Al": "8 Sr at 3.42 Å"}, "shortest_distances_of_other_pairs_Å": {"Zn–Zn": 3.85, "Al–Al": 3.89, "Zn–Al": 3.94}, "lowest_mixture_of_other_formulas": [{"formula": "SrZn", "space_group": "Pnma", "share_of_atoms": 0.75, "formation_energy_eV_per_atom": -0.201, "structure_is_from": "the Materials Project"}, {"formula": "Sr8Al7", "space_group": "P2_13", "share_of_atoms": 0.188, "formation_energy_eV_per_atom": -0.244, "structure_is_from": "the Materials Project"}, {"formula": "Sr2Zn2Al", "space_group": "Immm", "share_of_atoms": 0.062, "formation_energy_eV_per_atom": -0.257, "structure_is_from": "Alexandria"}], "energy_above_that_mixture_meV_per_atom": 61}, "notes_on_the_results": {"notes": ["No lower state came from starting with parallel or opposed spins."]}, "run_times": {"relaxation_and_ground_state": ["The learned potential PET-MAD, first guess at the structure, which DFT may not use (10 atoms): 10 s on 4 vCPUs (Intel Xeon).", "r²SCAN single point, 9 runs (10 atoms): from 11 s (128 k-points, light settings) to 27 s (128 k-points, spin-polarised, light settings) on 4 vCPUs (AMD EPYC), summing to 3.1 min.", "r²SCAN single point, 2 runs (20 atoms, 64 k-points, spin-polarised, light settings): 9 to 13 s each on 16 vCPUs (AMD EPYC).", "r²SCAN relaxation (10 atoms, 128 k-points, 4 steps): 9 s on 16 vCPUs (AMD EPYC).", "r²SCAN single point with band energies (10 atoms, 144 k-points, bands at 111 k-points): 10 s on 16 vCPUs (AMD EPYC).", "Together these used 24 vCPU-minutes."]}}